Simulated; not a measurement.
{"fragment": "CH3CO", "formula": "C2H3O", "covered_by": "O*, 14 in the cell, or 13.8 a nm²", "face": "Ru(0001)", "about": "Part of a network of reactions for the thermal atomic layer deposition of Ru on itself. The slab was cut from the crystal at rev-vdW-DF2's lattice (a = 2.711, c = 4.276 Å), and is 6.4 Å thick, with its lowest 50% of atoms held. In rev-vdW-DF2's tests of this slab with Cl, CO and an adatom, a finer k-mesh than the energies' moved an energy of adsorption by up to 0.01 eV (0.5%), a wider cell (where the site was the same) by 0.01 eV (0.6%), and more held layers by 0.07 eV (3.3%), where the percentages are of those energies' mean size.", "method": "Plane-wave PAW DFT in our DFT code. rev-vdW-DF2 made the structures and vibrations, from starts that learned potentials proposed, and r²SCAN+rVV10, optB88-vdW and RPBE are single points on those structures. optB88-vdW is close kin to rev-vdW-DF2, so their agreement shows little. RPBE has no dispersion, so it binds large fragments too weakly, to the slab and to each other. A star marks what is adsorbed. Energies are electronic, with no zero-point energy unless they say so. PET-MAD ran with D3 dispersion. The slab is Ru64, with its lowest 32 atoms held, in a cell of 1.02 nm² by 25 Å, with a dipole correction. Its k-mesh is 2×2 shifted for structures and 3×3 shifted for energies, which are extrapolated from a Gaussian smearing of 0.2 eV. Each energy had a search for lower electronic states. rev-vdW-DF2's also tested for a magnet, and the other methods have spin only where it found one. In a bond or a structure the slab's atoms are marked (s) and the layer's (l), and z is from the slab's highest atom under the layer alone. Atoms count as bonded within 1.22 times the sum of their covalent radii plus 0.1 Å, and hollows of different stacking aren't told apart. Wavenumbers are with the slab held still, so by the reduced mass the stretch of a bond to one of its atoms is too low, by up to about half where that atom is much the lighter. The layer is held still too, so the stretch of a heavy atom's bond to one of its light atoms can be several times too low. The layer's copies are spectators, and whatever the equation names is added to them. Every structure has that same count, which stay whole on the slab but are arranged anew, and its energy is taken against the layer alone, as its own search arranged it, which needn't be the lowest way. What is added can squeeze the spectators into the rest of a small cell, which can cost more than on a wide face at this coverage. Only a metal atom that is added, bare or in a complex, may bond to spectators, and not if one of its ligands is their like. Any other bond to one counts as another species, and so as another step. Whether such a layer would form, or last at a process's temperature, isn't tested here.", "the_layer_alone_in_rev-vdW-DF2": {"copies_by_their_bonds": {"O to 3 Ru": 14}}, "known_errors": ["Against 9 binding energies of H, O and small molecules on Ru, Rh and Ir, derived from measurements, the mean absolute error was 0.33 eV (29% of the mean size) in rev-vdW-DF2, 0.49 (43%) in r²SCAN+rVV10, 0.33 (29%) in optB88-vdW and 0.29 (25%) in RPBE. In rev-vdW-DF2, all of them were too strong. RPBE's error is mostly that of NH₃ and two alkanes, which it binds too weakly or not at all. In rev-vdW-DF2, 7 differences between them of over 0.2 eV (0.61 on average) were 25% off, and 100% had the right sign. So rev-vdW-DF2 missed our pass mark (0.2 eV and 25%, with differences under 50% off and 85% right in sign). Trends between faces are barely tested. No measured case had a halogen, a precursor or a large ligand, or was on Mo or a compound.", "That check is of clean faces. Among spectators only two values were checked, water's binding among O on Ru and CO's barrier to burning among O on Rh (with 0.44 of a layer, against the measured 0.5), and the mean absolute error was 0.18 eV (20% of the mean size) in rev-vdW-DF2, 0.33 (37%) in r²SCAN+rVV10, 0.18 (21%) in optB88-vdW and 0.27 (30%) in RPBE. These are too few for a pass.", "A lower arrangement may exist. A fragment that is no step's reactant has seldom had such a start.", "Of 161 random states and tops on covered faces, a search twice as long from another seed found one lower by over 0.1 eV for 29 (18%), by 1.12 eV at most, and only a higher one for 25. It found one for 1 of the 2 that had none.", "In 14 random cases with no spin in the narrower cells, VASP's r²SCAN+rVV10 gave the saddles' heights over their two ends within 0.008 eV of this program's on average (1.0% of their mean size), and 0.04 eV at worst."], "search": "The learned potential PET-MAD relaxed 56 starts, and then 32 changes to the lowest. Some were set aside, as it bonded to a spectator (14 starts). Another learned potential relaxed the lowest again. DFT relaxed 4 of the proposed structures.", "reaction": "2 CH4(g) + H2O(g) → CH3CO* + 3.5 H2(g)", "its_energy_eV": {"covered": {"rev-vdW-DF2": 2.83, "r²SCAN+rVV10": 2.99, "optB88-vdW": 2.69, "RPBE": 3.99, "range": "1.30 eV, 42% of their mean size (0.30 eV without RPBE)", "signs": "agree"}, "clean": {"rev-vdW-DF2": 1.38, "r²SCAN+rVV10": 1.53, "optB88-vdW": 1.32, "RPBE": 2.3}}, "rise_from_the_clean_face_eV": {"rev-vdW-DF2": 1.45, "r²SCAN+rVV10": 1.46, "optB88-vdW": 1.38, "RPBE": 1.69, "range": "0.31 eV, 21% of their mean size (0.08 eV without RPBE)", "signs": "agree"}, "in_rev-vdW-DF2": {"bonded": "C to 1 Ru", "bonded_on_the_clean_face": "C to 1 Ru; O to 1 Ru", "bonds_to_the_slab_Å": {"C5–Ru(s)": [2.27]}, "own_bonds_Å": {"C1–H2": 1.1, "C1–H3": 1.1, "C1–H4": 1.1, "C1–C5": 1.5, "C5–O6": 1.19}, "bader_charge_e": 0.13, "bader_charges_e": {"C1": 0.01, "H2": 0.08, "H3": 0.06, "H4": 0.09, "C5": 0.93, "O6": -1.04}, "work_function_eV": {"the_layer_alone": 6.62, "with_it": 6.0}, "wavenumbers_cm-1": "86 106 126 158 190 236 456 503 886 983 1028 1317 1402 1404 1784 2957 3041 3047", "to_the_nearest_spectators_Å": ["H4–O(l) 2.33", "C5–O(l) 2.40", "H2–O(l) 2.41"], "structure_Å": "C1 0.00 0.00 3.06; H2 1.05 0.09 2.77; H3 -0.08 -0.27 4.12; H4 -0.49 0.96 2.87; C5 -0.66 -1.08 2.25; O6 -1.14 -2.08 2.67; Ru(s) -1.03 -0.66 0.05; O(l) -1.07 2.46 1.18; O(l) -2.43 0.16 1.19; O(l) 2.87 0.15 1.17"}, "run_times": ["a search for a fragment's layers with the learned potential PET-MAD (82 atoms): 707 s on 16 vCPUs (AMD EPYC).", "anneals by molecular dynamics, and relaxations with a learned potential, and not DFT (78 atoms): 85 s on one shared H100.", "relaxations with a learned potential, and not DFT, 2 runs (78 to 84 atoms): 1 s each on one shared H100.", "rev-vdW-DF2 relaxation of a slab in our DFT code, 7 runs (78 to 84 atoms): 42 to 266 s each on 16 vCPUs (AMD EPYC, Intel Xeon).", "rev-vdW-DF2 single point on a slab in our DFT code, with a search for lower electronic states, 4 runs (78 to 84 atoms): 24 to 532 s each on 16 vCPUs (AMD EPYC, Intel Xeon).", "a search for a fragment's poses with the learned potential PET-MAD (70 atoms): 197 s on 16 vCPUs (AMD EPYC).", "a search for a fragment's poses among spectators with the learned potential PET-MAD (84 atoms): 338 s on 16 vCPUs (Intel Xeon).", "r²SCAN+rVV10 single point on a slab in our DFT code, with a search for lower electronic states, 2 runs (78 to 84 atoms): 155 to 343 s each on 16 vCPUs (AMD EPYC, Intel Xeon).", "optB88-vdW single point on a slab in our DFT code, with a search for lower electronic states, 2 runs (78 to 84 atoms): 56 to 139 s each on 16 vCPUs (AMD EPYC, Intel Xeon).", "RPBE single point on a slab in our DFT code, with a search for lower electronic states, 2 runs (78 to 84 atoms): 132 to 146 s each on 16 vCPUs (Intel Xeon).", "rev-vdW-DF2 force constants of an adsorbate by finite differences in our DFT code (84 atoms): 639 s on 16 vCPUs (AMD EPYC)."]}